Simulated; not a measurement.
{"formula": "Ba2Cu3O6", "space_group": "Fmmm", "property": "band gap", "method": {"name": "HSE06, without phonons or spin–orbit coupling", "program": "dft", "known_error": "In our tests on nine magnetic oxides of copper, HSE06's gap was always wider than the measured one, by 1.4 eV on average."}, "notes": ["The least direct gap is taken within one spin.", "HSE06 can hold up moments and open a false gap in a compound of more than divalent copper that is really a metal.", "Coordinates of k are in the reciprocal axes of the conventional cell.", "The remaining notes are on the crystal's structure and ground state.", "Without a U, r²SCAN can turn an insulating oxide or halide with moments into a metal.", "r²SCAN can give a metal moments that are too large, or that the real one lacks, and can choose the wrong order."], "structure": {"cell": {"a": 8.234, "b": 11.226, "c": 14.542}, "sites": [["Ba", "8f", 0.25, 0.25, 0.25], ["Ba", "8h", 0, 0.2332, 0], ["Cu", "8g", 0.3056, 0, 0], ["Cu", "16n", 0.1519, 0, 0.1484], ["O", "16m", 0, 0.1157, 0.1844], ["O", "32p", 0.2149, 0.1124, 0.4099]], "relaxed_in": "r²SCAN", "starting_structure": "a calculated one from the Materials Project"}, "values": {"band_gap_eV": 0.26, "gap_type": "indirect", "valence_top_at": "zone-boundary point k = (0, 1, 1)", "conduction_bottom_at": "zone-boundary point k = (0, 1, 0)", "least_direct_gap_eV": 0.29, "least_direct_gap_at": "zone-boundary point k = (0, 1, 0)", "sizes_of_the_largest_moments_within_atomic_spheres_μB": {"Cu": 0.41}}, "ground_state": {"method": "r²SCAN", "program": "dft", "energy_above_hull_meV_per_atom": 67, "band_gap_eV": 0.0, "magnetic_order": "ferromagnetic"}, "notes_on_the_results": {"notes": ["Both edges belong to the majority spin.", "The remaining notes are on the crystal's structure and ground state.", "The crystal lies 67 meV per atom above another structure of this formula, one from the Materials Project in space group P2/m.", "The ground state's Fermi level lies about 0.2 eV above a gap of about 0.9 eV, with 2 electrons between them for every 22 atoms."]}, "run_times": {"this_property": ["HSE06 single point with band energies, 2 runs (22 atoms, 45 k-points, spin-polarised): 2.3 min (bands at 4 k-points) and 2.6 min (bands at 12 k-points) on 16 vCPUs (AMD EPYC).", "HSE06 single point with band energies (22 atoms, 45 k-points, bands at 12 k-points, spin-polarised): 97 s on 32 vCPUs (AMD EPYC).", "PBEsol+U single point, 2 runs (22 atoms, 9 k-points, spin-polarised): 13 s each on 4 vCPUs (AMD EPYC).", "PBEsol+U search for the lowest filling of the orbitals (22 atoms, 9 k-points, spin-polarised, light settings): 4.7 min on 4 vCPUs (AMD EPYC).", "Together these used 2.5 vCPU-hours."]}}